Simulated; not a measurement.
{"formula": "Cs2KCrF6", "space_group": "Fm-3m", "property": "relaxed structure and formation energy", "method": {"name": "r²SCAN+U (U = 1 eV on Cr)", "program": "dft", "known_error": "On oxides and halides with a U in our tests, it missed measured formation enthalpies by 0.03 eV per atom and volumes by 1% on average. Its competing phases and elements may have used one too. Put on one zero, their energies agreed within 0.13 meV per atom in nine of ten, but about one magnetic run in fifty ended in another state."}, "notes": ["A learned potential took the relaxation's first steps, and DFT finished it. No distortion of lower symmetry was looked for, except any that an order of spins or orbitals brings, so the crystal may be unstable against one.", "The hull is built from a list of measured and predicted phases of these elements, in the same method. Most of those were relaxed by a learned potential and then loosely by DFT, which in a few left the potential's cell as it was.", "The energies of the metals with a U, and of O₂, F₂ and Cl₂, each have a shift that is fitted to measured formation enthalpies.", "In our tests on fluorides of Cr and Co, the method favoured the metal's higher valence by about 0.2 eV per metal atom, which bears on the energy above the hull.", "The formation energy is relative to bcc Cs, bcc K, Cr's fitted energy and F₂'s fitted energy.", "Our list of phases has no other structure of this formula, so none was compared.", "In our tests on five chlorides and bromides, the gap in r²SCAN with a U was up to 1.5 eV too narrow. We have tested no fluoride, whose gap may be several eV too narrow.", "r²SCAN+U can choose the wrong magnetic order, or give one to a crystal that really has none."], "caution": "Some of these results are doubtful; see the notes after them.", "structure": {"cell": {"a": 8.994}, "sites": [["Cs", "8c", 0.25, 0.25, 0.25], ["K", "4a", 0, 0, 0], ["Cr", "4b", 0.5, 0.5, 0.5], ["F", "24e", 0.2861, 0, 0]], "relaxed_in": "r²SCAN+U (U = 1 eV on Cr)", "before_relaxation": {"source": "a measured one from the Crystallography Open Database", "space_group": "Fm-3m", "cell": {"a": 9.004}, "sites": [["Cs", "8c", 0.25, 0.25, 0.25], ["K", "4a", 0, 0, 0], ["Cr", "4b", 0.5, 0.5, 0.5], ["F", "24e", 0.285, 0, 0]]}}, "values": {"formation_energy_eV_per_atom": -3.154, "energy_above_hull_meV_per_atom": 0, "band_gap_eV": 4.21, "gap_is_direct": true, "least_direct_gap_eV": 4.21, "density_g_per_cm3": 4.3, "volume_Å3_per_atom": 18.19, "magnetic_order": "ferromagnetic", "kind_of_order_is_decided_in_this_method": false, "net_moment_μB_per_formula_unit": 3.0, "dimensions_of_bonding": 3, "is_polar": false, "nearest_neighbours_Å": {"Cr–F": 1.92, "K–F": 2.57, "Cs–F": 3.2}, "neighbours": {"Cs": "12 F at 3.20 Å [distorted CsF₁₂ cuboctahedron]", "K": "6 F at 2.57 Å [KF₆ octahedron]", "Cr": "6 F at 1.92 Å [CrF₆ octahedron]", "F": "1 Cr at 1.92 Å, 1 K at 2.57 Å and 4 Cs at 3.20 Å"}, "shortest_distances_of_other_pairs_Å": {"Cs–K": 3.89, "Cs–Cr": 3.89}, "lowest_mixture_of_other_formulas": [{"formula": "Cs3CrF6", "space_group": "P2_1/c", "share_of_atoms": 0.667, "formation_energy_eV_per_atom": -3.101, "structure_is_by_analogy": true}, {"formula": "K3CrF6", "space_group": "P2_1/c", "share_of_atoms": 0.333, "formation_energy_eV_per_atom": -3.123, "structure_is_by_analogy": true}], "energy_above_that_mixture_meV_per_atom": -46}, "measured": ["Measured at an unlisted temperature: a = 9.004 Å (Siebert and Hoppe, Zeitschrift für anorganische und allgemeine Chemie 391, 117, 1972; COD 1532263). The relaxed volume is 0.3% smaller. In the measured cell, the relaxed fractional coordinates put every atom within 0.01 Å of its measured place.", "Measured: volume 18.25 Å³/atom (diffraction)."], "notes_on_the_results": {"notes": ["Another state ties with parallel spins, which are shown by convention.", "The lowest orders that were compared lie within 1 meV per magnetic atom of each other, so in this method the crystal would order only below about 10 K, if at all, unless other pairs of spins couple more strongly.", "The relaxed crystal is itself among the listed phases, one from the Materials Project, and the Materials Project or the COD lists a sample in its space group.", "The magnetic order is undecided, since the lowest states are too close to rank with confidence.", "Occupations of the d shells' natural orbitals, out of 1 for each spin, with U = 1 eV on Cr: Cr, majority 0.98 × 3, 0.24 × 2 and minority 0.20 × 2, 0.09 × 3.", "The band gap is direct, at X. Both edges of the gap belong to the majority spin."]}, "run_times": {"relaxation_and_ground_state": ["r²SCAN+U single point, 5 runs (spin-polarised): from 7 s (10 atoms, 4×4×4 k-mesh, light settings) to 13 s (20 atoms, 32 k-points, light settings) on 4 vCPUs (AMD EPYC), summing to 51 s.", "r²SCAN+U single point (20 atoms, 108 k-points, spin-polarised): 11 s on 16 vCPUs (AMD EPYC).", "r²SCAN+U relaxation (10 atoms, 4×4×4 k-mesh, spin-polarised, 5 steps): 12 s on 4 vCPUs (AMD EPYC).", "r²SCAN+U single point (10 atoms, 4×4×4 k-mesh, light settings): 4 s on 4 vCPUs (AMD EPYC).", "r²SCAN+U single point with band energies, 3 runs (10 atoms, 6×6×6 k-mesh, spin-polarised): from 12 s (bands at 17 k-points) to 15 s (bands at 32 k-points) on 4 vCPUs (AMD EPYC), summing to 39 s.", "Together these used 10 vCPU-minutes."]}}